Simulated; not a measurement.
{"formula": "LaY2In3Te6", "space_group": "C2/m", "property": "spin–orbit splittings at the band edges", "method": {"name": "r²SCAN with spin–orbit coupling", "program": "dft", "known_error": "In our tests on 11 semiconductors with no atom heavier than tellurium, r²SCAN's split-off energies were typically 5% under the measured ones (in Carrier and Wei, arXiv:cond-mat/0403409), while its gaps are usually too narrow, and its spin splittings have had only one test against measurement (Sakano et al., arXiv:1205.3005)."}, "notes": ["The bands, and so the gap, were made self-consistent with spin–orbit coupling, with no atom moved.", "The crystal has an inversion, which with time reversal keeps every level twofold, so no band's spins are split.", "Coordinates of k are in the reciprocal axes of the conventional cell."], "caution": "The crystal's structure or ground state is in some doubt; see the notes after the results.", "values": {"r²SCAN_gap_without_the_coupling_eV": 0.22, "r²SCAN_gap_with_the_coupling_eV": 0.17, "valence_top_at": "zone-boundary point k = (0, 0, 0.5)", "conduction_bottom_at": "zone-boundary point k = (0.5, 0.5, −0.5)", "valence_spin_splitting_meV": 0, "valence_spin_splitting_coefficient_α_eV_Å": 0, "conduction_spin_splitting_meV": 0, "conduction_spin_splitting_coefficient_α_eV_Å": 0}, "structure": {"cell": {"a": 7.71, "b": 13.337, "c": 8.412, "beta": 107.75}, "sites": [["La", "2a", 0, 0, 0], ["Y", "4g", 0, 0.333, 0], ["In", "2d", 0, 0.5, 0.5], ["In", "4h", 0, 0.1638, 0.5], ["Te", "4i", 0.2712, 0, 0.7781], ["Te", "8j", 0.2479, 0.1725, 0.226]], "relaxed_in": "r²SCAN+rVV10", "starting_structure": "a calculated one from the Alexandria database"}, "ground_state": {"method": "r²SCAN+rVV10", "program": "dft", "energy_above_hull_meV_per_atom": 53, "magnetic_order": "none"}, "notes_on_the_results": {"notes": ["Without the coupling, neither edge is a threefold level that lies clear of the other bands, so no split-off energy is given.", "The remaining notes are on the crystal's structure and ground state.", "In r²SCAN+rVV10, a gap as narrow as this crystal's is often half the real one, or less."]}, "run_times": {"this_property": ["r²SCAN single point, 2 runs (12 atoms): 11 s (3×3×3 k-mesh) and 18 s (100 k-points) on 4 vCPUs (AMD EPYC).", "r²SCAN single point with band energies, 2 runs (12 atoms, 63 k-points): 11 s (bands at 30 k-points) and 21 s (bands at 119 k-points) on 16 vCPUs (AMD EPYC).", "r²SCAN+SOC single point with band energies (12 atoms, 36 k-points, with a search for the band edges over many further k-points): 22 s on 16 vCPUs (AMD EPYC).", "Together these used 16 vCPU-minutes."]}}